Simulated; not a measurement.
{"formula": "AlO(OH)", "space_group": "Pnma", "property": "lattice thermal conductivity", "of": {"temperature_K": 600}, "method": {"name": "the phonons' Boltzmann equation with three-phonon, four-phonon and isotope scattering, and wave-like tunnelling between branches, on forces from r²SCAN", "program": "The DFT code, phono3py 4.13 and FourPhonon 1.3, with our own scripts for the force constants", "known_error": "In our test of r²SCAN near 300 K on 44 crystals that are bonded in three dimensions, it lay typically 13% above single crystals' measured values and 50% above polycrystals', and one in ten was off by a factor of 2. None of those was a metal or a magnet, or held hydrogen."}, "notes": ["The conductivity is a mean over directions, for the perfect lattice as it is at 0 K, whether or not that survives to this temperature.", "The force constants were fitted to the forces in 86 randomly displaced supercells, with Born charges found by perturbation theory with r²SCAN.", "The strongest bonds set the cubic forces' share, which says little of a loosely held atom.", "The carriers' medians are weighted by the heat that each mode carries, and that of the free path needn't be the product of the other two. These medians follow whichever modes still carry the heat, so more scattering can raise them.", "The carriers' speed along a direction is only its part that way, and the figures that name no direction are of the mean.", "Branches are counted from the lowest at each wavevector.", "The phonons' mesh has 585 wavevectors, and a listed mode's share of the heat is that of all its equivalent wavevectors together. The modes nearest Γ also stand for the longer waves that the mesh misses, so their shares, and those of the lowest frequencies, depend on the mesh.", "Tunnelling between branches is in the conductivity, and is left out of the shares of the heat and of the medians.", "The crystal is taken as perfectly ordered, and any mixing of its elements on one kind of site, as in a solid solution, would usually lower the conductivity, and greatly if their masses differ widely.", "Hydrogen's zero-point motion is large, and its effect on the force constants is left out. In our test, r²SCAN gave LiH 1.5 times its measured conductivity, and NaH 3 times a pressed pellet's.", "An element's sites are numbered in the order in which the structure lists them.", "Wavevectors q are in the reciprocal axes of the conventional cell.", "The remaining notes are on the crystal's structure and ground state.", "The gap in r²SCAN is typically 20 to 30% too narrow, by our tests."], "structure": {"cell": {"a": 9.417, "b": 2.843, "c": 4.398}, "sites": [["Al", "4c", 0.1443, 0.25, 0.0466], ["O", "4c", 0.3014, 0.25, 0.7901], ["O", "4c", 0.4462, 0.25, 0.3035], ["H", "4c", 0.4114, 0.25, 0.0899]], "relaxed_in": "r²SCAN", "starting_structure": "a measured one from the Crystallography Open Database"}, "values": {"conductivity_W_per_m_K": 13, "conductivity_by_axis_W_per_m_K": {"a": 9.5, "b": 19, "c": 9.3}, "isotopically_pure_conductivity_W_per_m_K": 13, "conductivity_in_100_nm_grains_W_per_m_K": 11, "conductivity_by_axis_within_one_100_nm_grain_W_per_m_K": {"a": 7.9, "b": 17, "c": 7.1}, "frequency_below_which_heat_is_carried_in_100_nm_grains_cm-1": {"50%": 223, "90%": 486}, "percent_of_heat_by_the_lowest_three_branches_in_100_nm_grains": 48, "lattice_thermal_diffusivity_mm2_per_s": 2.9, "isochoric_heat_capacity_MJ_per_m3_K": 4.32, "heat_carriers": {"median_free_path_nm": 9.0, "median_speed_km_per_s": 5.1, "median_lifetime_ps": 1.7, "percent_of_heat_capacity_that_carries_half_the_heat": 2.8}, "heat_carriers_along_the_best_direction": {"median_speed_km_per_s": 3.9, "median_lifetime_ps": 1.4, "percent_of_heat_capacity_that_carries_half_the_heat": 3.4}, "heat_carriers_along_the_worst_direction": {"median_speed_km_per_s": 3.8, "median_lifetime_ps": 2.8, "percent_of_heat_capacity_that_carries_half_the_heat": 0.63}, "frequency_below_which_heat_is_carried_cm-1": {"50%": 199, "90%": 453}, "percent_of_heat_by_frequency_cm-1": {"0 to 100": 22, "100 to 200": 28, "200 to 300": 24, "300 to 400": 12, "400 to 500": 6, "500 to 600": 5, "over 600": 3}, "percent_of_heat_by_branch": {"1": 20, "2": 17, "3": 18, "4": 7, "5": 8, "6": 3, "7 to 48": 26}, "modes_that_carry_the_most_heat": [{"branch": 3, "at": "q = (0, 0, 1/9)", "equivalent_wavevectors": 2, "frequency_cm-1": 73, "speed_km_per_s": 8.5, "lifetime_ps": 14, "percent_of_heat": 2.1}, {"branch": 1, "at": "q = (0, 0, 1/9)", "equivalent_wavevectors": 2, "frequency_cm-1": 46, "speed_km_per_s": 5.3, "lifetime_ps": 34, "percent_of_heat": 1.9}, {"branch": 1, "at": "q = (1/5, 0, 1/9)", "equivalent_wavevectors": 4, "frequency_cm-1": 63, "speed_km_per_s": 5.6, "lifetime_ps": 18, "percent_of_heat": 1.8}, {"branch": 1, "at": "q = (0, 1/13, 0)", "equivalent_wavevectors": 2, "frequency_cm-1": 49, "speed_km_per_s": 5.5, "lifetime_ps": 24, "percent_of_heat": 1.6}, {"branch": 3, "at": "q = (0, 1/13, 0)", "equivalent_wavevectors": 2, "frequency_cm-1": 97, "speed_km_per_s": 10, "lifetime_ps": 6.1, "percent_of_heat": 1.4}, {"branch": 3, "at": "q = (1/5, 1/13, 1/9)", "equivalent_wavevectors": 8, "frequency_cm-1": 134, "speed_km_per_s": 9.2, "lifetime_ps": 2.8, "percent_of_heat": 1.4}, {"branch": 3, "at": "q = (0, 1/13, 1/9)", "equivalent_wavevectors": 4, "frequency_cm-1": 115, "speed_km_per_s": 9.5, "lifetime_ps": 4.5, "percent_of_heat": 1.4}, {"branch": 1, "at": "q = (1/5, 1/13, 1/9)", "equivalent_wavevectors": 8, "frequency_cm-1": 81, "speed_km_per_s": 5.5, "lifetime_ps": 7.5, "percent_of_heat": 1.3}], "heat_capacity_weighted_anharmonic_linewidth_percent_of_frequency": 2.2, "cubic_forces_at_classical_thermal_displacements_percent_of_harmonic": 19, "four_phonon_percent_of_heat_carrying_phonons_scattering": 9, "tunnelling_percent_of_conductivity": 7}, "ground_state": {"method": "r²SCAN", "program": "dft", "energy_above_hull_meV_per_atom": 0, "magnetic_order": "none"}, "notes_on_the_results": {"notes": ["The conductivity would be 11% higher without four-phonon scattering, and 1% lower in the relaxation-time approximation.", "Our own correction for the longest sound waves, which phono3py's mesh samples poorly, gives 9% of the conductivity.", "The grains' walls are taken to scatter every phonon. The conductivity in grains includes 0.83 W/(m K) of tunnelling, which was calculated again with the walls' scattering added to the modes' widths. The values by axis within one grain include tunnelling.", "Tunnelling isn't calculated again for the mean values without four-phonon scattering and with one isotope of each element, but is held at 0.82 W/(m K).", "By the fitted force constants, the lowest optical mode at Γ is 159 cm⁻¹, moving the atoms mostly along c, with 53% of its kinetic energy on O (43% on O1) and 46% on Al; and the lowest mode of the waves that double the cell, at q = (1/2, 0, 0), is 101 cm⁻¹, moving the atoms mostly along c, with 51% of its kinetic energy on O (30% on O1 and 21% on O2) and 47% on Al. A mode can be low because its atoms are heavy, so these shares needn't show which atom is held most loosely.", "A separate calculation of its harmonic spectrum, by frozen waves, found no imaginary mode at its own wavevectors."]}, "run_times": {"this_property": ["Drawing of randomly displaced supercells: 2 s on 4 vCPUs (AMD EPYC).", "r²SCAN single point, 72 runs: from 6 s (80 atoms, 2×2×2 k-mesh) to 10 s (64 atoms, 12 k-points) on 16 vCPUs (AMD EPYC), summing to 8.8 min.", "r²SCAN single point, 18 runs: from 10 s to 17 s (both of those: 48 atoms, 12 k-points) on 4 vCPUs (AMD EPYC), summing to 3.5 min.", "r²SCAN DFPT permittivity and Born charges with their ground state (16 atoms, 80 k-points, further k-points of its own for the field's response): 10 s on 16 vCPUs (AMD EPYC).", "phono3py and FourPhonon, phonon Boltzmann transport with three-phonon scattering and randomly sampled four-phonon processes, after a fit of force constants to given forces (16 atoms, 585 three-phonon q-points): 5.7 min on 16 vCPUs (AMD EPYC).", "Together these used 4.1 vCPU-hours."]}}